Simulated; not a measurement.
{"formula": "MgInCrS4", "space_group": "Imma", "property": "magnetocrystalline anisotropy and orbital moments", "method": {"name": "r²SCAN with spin–orbit coupling, in the projected form, by second variation, without the spins' canting", "program": "dft", "known_error": "On insulators with first-row d³ or high-spin d⁵ ions in our tests, it missed the measured anisotropy by up to 0.35 meV per magnetic atom. On eight of those in the DFT code, second variation missed by up to 0.13 meV, which was half of that crystal's measured value, and gave the wrong sign for one with a tiny anisotropy. r²SCAN has no unique form for spins that can tilt. On 60 random magnets with small cells, in the DFT code but with older PAW data and coarser k-meshes, the spin–orbit part in its multicollinear form, which we trust less, differed from the projected form's by a median of 21%, and had the other sign for 6."}, "notes": ["The anisotropy is for 0 K, and includes the dipolar energy. We haven't tested the orbital moments against measurements.", "An element's sites are numbered as they come in the structure.", "The remaining notes are on the crystal's structure and ground state.", "r²SCAN can choose the wrong magnetic order, or give one to a crystal that really has none."], "caution": "Some of these results are doubtful; see the notes after them.", "values": {"anisotropy_constant_MJ_per_m3": 0.023, "anisotropy_energy_meV_per_magnetic_atom": 0.021, "easy_axis": "a", "hard_axis": "b", "direction_is_clear_of_the_known_error": false, "orbital_moments_μB": {"spins along a": {"Cr": -0.018}, "spins along c": {"Cr": -0.018}}}, "structure": {"cell": {"a": 7.335, "b": 7.45, "c": 10.584}, "sites": [["Mg", "4e", 0, 0.25, 0.6246], ["In", "4a", 0, 0, 0], ["Cr", "4c", 0.25, 0.25, 0.25], ["S", "8h", 0, 0.0291, 0.2478], ["S", "8i", 0.2428, 0.25, 0.0199]], "relaxed_in": "r²SCAN", "starting_structure": "a calculated one from the Materials Project"}, "ground_state": {"method": "r²SCAN", "program": "dft", "energy_above_hull_meV_per_atom": 24, "magnetic_order": "antiferromagnetic"}, "notes_on_the_results": {"notes": ["In the calculated order, spins are parallel out to 3.67 Å, and opposed in all of the Cr–Cr pairs at 6.47 Å and in none at 7.33 Å. The real crystal's pattern can be another.", "Spin–orbit coupling is added to the collinear state by second variation. In r²SCAN the spin moments within atomic spheres are Cr ±2.78, S1 ±0.05 μB. Without spin–orbit coupling, and on a rough k-mesh, the gap is about 1.9 eV.", "The easiest direction comes out as a. Spins along c cost 0.0209 meV per magnetic atom more, and along b, the hardest, 0.0260. The barrier between the first two is K = 0.0231 MJ/m³, to within about 0.0004 from the k-points and their smearing. K is less than semilocal functionals usually miss by in an insulator, so which direction is easier isn't settled.", "In meV per magnetic atom, the energy along c less that along a is made of −0.0190 from spin–orbit coupling in second variation and +0.0398 from the dipolar fields between the atoms (without a sample's shape). Half the change in each element's spin–orbit energy is Mg +0.0001, In +0.0063, Cr −0.0190, S −0.0064. That splits what two elements cause together equally between them, and would add up to the first part if second order were exact.", "Orbital moments are means over a site's atoms, projected on orthogonalised (Löwdin) atomic orbitals, in second variation, and positive where parallel to the atom's spin.", "The dipolar part is summed over the spin density of the run without spin–orbit coupling. It leaves out each atom's field on itself, taking an atom to be all the points that lie nearest to it. With touching spheres as the atoms, it would be +0.0396 meV per magnetic atom, in place of +0.0398.", "In its projected form, r²SCAN sees the spin density only along the direction that is being tested, so a tilt of the spins away from that direction has no exchange field. Symmetry lets the spins cant when they lie along some of these directions. The projected form leaves out the energy of that canting, which can exceed the whole anisotropy, and reverse its sign. Second variation in the multicollinear form, which includes canting but can also give an ion a false anisotropy, above all one of spin ½, would make the whole energy along c less that along a +0.0214 meV per magnetic atom, in place of +0.0209.", "The finest k-mesh has 216 points, with a smearing of 0.05 eV. The directions are compared by their free energies at that smearing. The PAW data and the cutoff, of 528 eV, are the defaults of the DFT code.", "The remaining notes are on the crystal's structure and ground state.", "Without a U, the gap in r²SCAN of a compound with moments on an open d shell can be several times too narrow."]}, "run_times": {"this_property": ["r²SCAN single point (28 atoms, 3×3×3 k-mesh, spin-polarised): 17 s on 8 vCPUs (Intel Xeon).", "NumPy and SciPy, dipolar sum over the spin density: 20 s on 8 vCPUs (Intel Xeon).", "r²SCAN single point with force-theorem magnetic anisotropy, continued from the converged state, 2 runs (28 atoms, 3×3×3 k-mesh, 6×6×6 k-mesh for the non-self-consistent bands, spin-polarised): 2.7 to 4.0 min each on 8 vCPUs (Intel Xeon).", "Together these used 59 vCPU-minutes."]}}